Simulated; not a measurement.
{"formula": "CdGeP2", "space_group": "I-42d", "property": "point defect", "of": {"defect": "Al on Ge's site"}, "method": {"name": "r²SCAN supercell at one k-point, searched from several starting structures in PBEsol, corrected for its size, and set against HSE06's band edges", "program": "VASP 6.6.1, with our DFT code for the band edges and the permittivity, and pydefect 0.10.1 for the correction", "known_error": "Twenty-four acceptors' levels were 0.26 eV from measured ones on average, and mostly too deep; formation energies were 0.5 eV off for Schottky and Frenkel pairs, nearly all in halides, and a like calculation of neutral oxygen vacancies was 0.8 eV off."}, "notes": ["Charges from +1 to −1 were calculated, in a supercell of 48 atoms whose images lie 10.6 Å apart. There, at one mean-value k-point, away from Γ, VASP relaxed eight defect structures with PBEsol, and then, with r²SCAN, the best at each charge that the defect held. A relaxation stops, often at its first step in the second functional, once it is predicted to gain under 4 meV more in the first or 8 meV in the second, and that gain is counted. One that runs out of steps may have up to 50 meV left. The size correction (after Kumagai and Oba) uses a static permittivity of 13.2 to 13.3 by axis.", "Only the nearest neighbours are listed, so longer bonds may be left out.", "The remaining notes are on the crystal's structure and ground state.", "The gap in r²SCAN is typically 20 to 30% too narrow, by our tests."], "caution": "Some of these results are doubtful; see the notes after them.", "structure": {"cell": {"a": 5.76, "c": 10.828}, "sites": [["Cd", "4a", 0, 0, 0], ["Ge", "4b", 0, 0, 0.5], ["P", "8d", 0.2834, 0.25, 0.125]], "relaxed_in": "r²SCAN", "starting_structure": "a measured one from the Crystallography Open Database"}, "values": {"host_band_gap_eV": 1.67, "stable_charges": [0, -1], "transition_levels": [{"charges": "0/-1", "above_valence_band_eV": 0.02, "below_conduction_band_eV": 1.65, "kind": "shallow acceptor"}], "formation_energy_with_fermi_level_at_valence_band_top_eV": {"0": 0.91, "-1": 0.94}, "formation_energy_with_fermi_level_in_mid_gap_eV": 0.1, "growth_for_these_energies": {"favours_the_defect": "most", "chemical_potentials_from_elements_at_0_K_eV": {"Al": -1.22, "Ge": -0.07}, "in_equilibrium_with": ["solid CdP₂ from the Materials Project", "solid AlP from the Materials Project", "solid Cd₃P₂ from the Materials Project"]}}, "ground_state": {"method": "r²SCAN", "program": "our DFT code", "energy_above_hull_meV_per_atom": 0, "magnetic_order": "none"}, "notes_on_the_results": {"notes": ["Aligned by the mean electrostatic potential, HSE06's valence-band top lies 0.26 eV below r²SCAN's, and its conduction-band bottom 0.15 eV above r²SCAN's, whose gap is 1.26 eV with the supercell's settings. Unless it is said below, a deep level stays put while those edges move, so its depth changes by that edge's shift.", "The level (0/−1) is shallow: no deeper state of its hole was found by a search that began in PBEsol, and a hydrogen-like model with a calculated band mass of 0.31 free-electron masses binds it by roughly 0.024 eV.", "At a charge of −1, it has 4 P at 2.34 Å, where Ge had 4 P at 2.34 Å.", "With the Fermi level at the valence-band top, the formation energy is 1.84 eV at a charge of +1. By these runs that charge is never stable, and in a larger cell the defect may not keep it.", "With the Fermi level less than 0.73 eV below the conduction-band bottom its energy is below zero, so it would form until it had pushed the Fermi level back."]}, "run_times": {"this_property": ["Our DFT code, r²SCAN single point (8 atoms, 75 k-points): 7 s on 4 vCPUs (Intel Xeon).", "Our DFT code, HSE06 single point with band energies (8 atoms, 75 k-points, bands at 3 k-points): 31 s on 16 vCPUs (AMD EPYC).", "Our DFT code, r²SCAN single point with band energies (8 atoms, 5×5×5 k-mesh, bands at 4 k-points): 11 s on 4 vCPUs (Intel Xeon).", "Our DFT code, r²SCAN DFPT Γ-point phonons, permittivity and Born charges with their ground state (8 atoms, 147 k-points, 256-point k-mesh for the field's response in a reduced basis): 2.2 min on 16 vCPUs (AMD EPYC).", "Our DFT code, r²SCAN DFPT permittivity and Born charges with their ground state (8 atoms, 600 k-points, 1,152-point non-uniform k-mesh for the field's response in a reduced basis): 15 min on 16 vCPUs (Intel Xeon).", "pydefect, finite-size charge corrections, 7 runs: 2 to 3 s each on 4 vCPUs (Intel Xeon), summing to 16 s.", "Its runs, timed or not, include those on the perfect crystal, and any on an element, but not those behind its hull of competing phases."]}}